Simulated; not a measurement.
{"formula": "NiAg2Zn5", "space_group": "I4/mmm", "property": "plasma frequency and Fermi velocity", "method": {"name": "r²SCAN", "program": "The DFT code and BoltzTraP2 26.3.1", "known_error": "In our tests on 28 metals, its plasma frequencies missed the measured ones by 13% in the median and were mostly too high, most of all in the magnets Fe and FeSn, at 1.7 and 2.6 times the measured."}, "notes": ["BoltzTraP2 interpolated the bands from 1066 irreducible k-points. The sums over the Fermi surface are at 300 K, without spin–orbit coupling. The plasma frequency is Drude's, unscreened. All electrons are taken to have one mean free path λ, which isn't calculated. Correlations that make electrons heavier are left out."], "structure": {"cell": {"a": 3.967, "c": 14.323}, "sites": [["Ni", "2a", 0, 0, 0], ["Ag", "4e", 0, 0, 0.2448], ["Zn", "2b", 0, 0, 0.5], ["Zn", "8g", 0, 0.5, 0.1132]], "relaxed_in": "r²SCAN", "starting_structure": "a calculated one from the Alexandria database"}, "values": {"plasma_frequency_eV": 7.45, "rms_fermi_velocity_1e5_m_per_s": 9.96, "resistivity_times_mean_free_path_1e-16_ohm_m2": 9.23, "lowest_plasma_frequency_eV": 6.67, "highest_plasma_frequency_eV": 7.8, "resistivity_times_mean_free_path_along_best_axis_1e-16_ohm_m2": 8.52, "resistivity_times_mean_free_path_along_worst_axis_1e-16_ohm_m2": 11.1}, "ground_state": {"method": "r²SCAN", "program": "dft", "energy_above_hull_meV_per_atom": 47, "magnetic_order": "none"}, "notes_on_the_results": {"notes": ["The plasma frequency is 7.80 eV in the ab plane and 6.67 along c, with a root mean square of 7.45. On their own k-mesh, these sums have 0.30 states per eV and atom at the Fermi level.", "The resistivity times λ is 8.52 × 10⁻¹⁶ Ω m² in the ab plane and 11.1 along c, with a harmonic mean of 9.23."]}, "run_times": {"this_property": ["r²SCAN single point with band energies, 2 runs (8 atoms, 400 k-points): 18 s (bands at 87 k-points) and 22 s (bands at 161 k-points) on 4 vCPUs (AMD EPYC).", "r²SCAN single point with band energies, 5 runs (8 atoms, 400 k-points): from 7 s (bands at 525 k-points) to 18 s (bands at 1,066 k-points) on 16 vCPUs (AMD EPYC), summing to 63 s.", "BoltzTraP2, band interpolation and Boltzmann transport, 4 runs (8 atoms, 5 bands): from 10 s (87 irreducible k-points) to 19 s (1,066 irreducible k-points) on 4 vCPUs (AMD EPYC), summing to 52 s.", "Together these used 23 vCPU-minutes."]}}